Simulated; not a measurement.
{"title": "A matched pair for the selective deposition of Mo: MoO₂Cl₂, with EtOH as the inhibitor, on oxidised W and on HfO₂", "precursor": "MoO₂Cl₂ [dichlorodioxomolybdenum]", "inhibitor": "EtOH [ethanol]", "co-reactant": "H₂ [hydrogen]", "series": ["Selective deposition: MoO₂Cl₂ [dichlorodioxomolybdenum], after EtOH [ethanol], on two surfaces. The first is each member in turn, and the second is amorphous HfO₂ with 6.7 OH per nm²", "Selective deposition: MoO₂Cl₂ [dichlorodioxomolybdenum], after each inhibitor, on two surfaces. The first is amorphous WO₃ with 4.1 OH per nm² (a model of tungsten's native oxide), and the second is amorphous HfO₂ with 6.7 OH per nm²"], "method": "Plane-wave PAW DFT, on periodic slabs. Learned potentials quenched any glass and proposed the poses and paths, and r²SCAN+rVV10 refined the lowest, so it gives the structures, bond lengths and charges. The other functionals' energies are single points on those structures, with hybrids only where the slab has a gap. A lower pose or path may exist, and only a few sorts of first reaction were searched. On a layer those were up to three sorts at what is left of the surface, and one attack on the inhibitor.", "known_errors": "Such calculations failed our test of whether they predict a measured selectivity. A kinetic rule, which we fixed beforehand, turned their energies into a call of growth on one surface, on the other, or with no selectivity. It was right for 22 of 50 published cases (44%), where always saying “no selectivity” is right for 25. Of the 25 selective cases it got 6 and had 3 backwards, and it called 9 of the other 25 selective. Where all the functionals agreed it was right for 19 of 38. On 24 further cases it got 11, as does that same guess. This tests the slabs, the energies and that rule together, and says nothing of any one energy's accuracy. The simpler comparisons of rates that are given here weren't tested themselves, and neither they nor the methods' agreement should be read as a forecast of whether or where a film grows. Each surface is one small, ideal patch, which is taken to stay as it is. A rate is that of the most reactive site that was found, however scarce, so a face with few such sites can seem as reactive as one with many. Steps, grain boundaries, dirt, later reactions, the precursor's decomposition in the gas and the growth of nuclei are left out, so a ratio of first steps' rates isn't a film's selectivity. This method's transition states missed our check against measurements: r²SCAN+rVV10 put 18 of 19, mostly of small molecules on silicon and metals, lower against the gas than experiments do, and was off by 0.38 eV on average (76% of their mean size, or 3.7 decades in a rate at 250 °C), and rev-vdW-DF2 by 0.30 eV (59%). A second check judged r²SCAN+rVV10's mean errors by pass marks that we fixed beforehand. Its measurements are mostly of small molecules, and its desorptions mostly of weakly bound ones, near 200 K. The 55 free-energy barriers to desorption from metals were 22% off, mostly too high, which passes, but is no better than guessing one value for all (rev-vdW-DF2 was 30% off, mostly too low, and misses). Without Au and Ag r²SCAN+rVV10's error is 32%, which would miss. The 31 on bare oxides and graphite were 18% off, which passes (rev-vdW-DF2 was 29% off, and misses). The 20 prefactors of desorption were 1.5 decades off, mostly too high, which only just passes, but is no better than guessing one value for all. The 16 free-energy barriers to a first reaction on metals were 26% off, mostly too low, which misses (rev-vdW-DF2 was 26% off, mostly too low, and misses). The 14 free-energy barriers to a layer's decomposition on metals were 51% off, mostly too high, which misses, and is no better than guessing one value for all (rev-vdW-DF2 was 50% off, and misses). The worst was four times too high, in a perfect layer that left its fragments no free site, and 3 more layers gave no value. The 10 chances that a precursor reacts at a collision were 4.2 decades off, too high in 8, which misses, and is no better than guessing one value for all (rev-vdW-DF2 was 4.0 decades off, too high in 8, and misses). About half of those references are our estimates from the dose that saturates a face, whereas the calculation is for its best site. The 12 chances that H₂ or CH₄ reacts at a collision with a metal were 1.6 decades off, too high in 12, which passes (rev-vdW-DF2 was 1.0 decades off, too high in 10, and passes). The 43 full layers' densities were 27% off, which misses. On metals the outcome was right for 42 of 43 molecules that react on heating, and 18 of 27 that leave whole, which misses. Another 5 of its slowest cases hadn't ended. No rate was checked for a precursor of Mo, Ru or Hf, on a native oxide, or for any precursor on a layer.", "definitions": "Energies are electronic ones, in eV, with no zero-point term. A binding energy, a top and a reaction energy count from the surface and the molecule apart, and are negative where they lie lower. A reaction's top is its highest saddle, or what stands in for one, and its products may lie higher still. Its barrier is that top above the whole molecule's bound state, as it's given. No barrier was searched between that state and the gas or a path's start, so the desorption barrier is taken as the binding's size. A reaction's values are those of the site where its path was followed, and its product may lie lower at another. A table of the fastest reaction's rates takes each method's own fastest at each temperature. But on a layer each reaction's way in from the gas was followed too, and gives the top where it's the harder step. A layer's loss counts from the intact layer, with any co-reactant apart. It's that of one of the better-held molecules, so a weaker one may go sooner, and the last ones later. A method that has no value for it is given r²SCAN+rVV10's in the fates. Those and the uptakes are a freshly dosed layer's, before any co-reactant. A star marks what is bound to the surface, and ·H a molecule or ligand that has taken up a hydrogen.", "rates": {"about": "Rates are by transition-state theory, from each named method's energies on r²SCAN+rVV10's structures, with a value for each temperature. The spread is the range of the methods' logarithms. rev-vdW-DF2 and optB88-vdW are close kin, so their agreement shows little. Gases are ideal, with their translation, rigid rotation, symmetry number and spin. Calculated vibrations are r²SCAN+rVV10's harmonic ones, of the whole molecule and of the surface's light atoms that it engages. A small imaginary one counts as real, and any under 50 cm⁻¹ is raised to that. Vibrations from the clean face are r²SCAN+rVV10's harmonic ones for the same sort of state without the inhibitor, so they leave out any entropy that crowding takes. Estimated vibrations come from a rule of ours, which turns a gas's rigid motions into soft vibrations and is fitted to calculated ones, so their prefactors are only typical ones. On 919 calculated states, most of them outside that fit, it misses the free energy's thermal part by 12% on average (about 13-fold in a rate at 280 °C), and by far more with bulky ligands, so it's shifted to match a like calculated state where there is one. Every site is taken to cover 0.2 nm², to match the calculated one, to ignore its neighbours and to trap each molecule that strikes it while it's empty. Desorption follows from that by detailed balance. “At once” marks a constant over kT/h, about 10¹³ s⁻¹, where this theory fails and no spread is given. A reaction's rate is how fast an unreacted site is converted for good, if that were its only reaction. A product can fall back until its by-product leaves, or until a further step uses it up, which is assumed to take a second. Only the time that a site spends unreacted is counted, so a rate can exceed that step's. A layer's group that leaves as a molecule counts as lost only once it's in the gas. The rate includes the wait for a molecule, so it can't exceed the collisions, and methods that all reach that limit may still differ on the barrier. Tunnelling, other conformers and a weakly bound molecule's free gliding are left out, so the spread isn't the whole error. These are single steps on an ideal face, and not rates of growth.", "celsius": [250, 400, 550], "pressures_Pa": {"precursor": 10, "inhibitor": 100, "co-reactant": 100}}, "surfaces": {"oxidised W": {"is": "amorphous WO₃ with 4.1 OH per nm² (a model of tungsten's native oxide)", "note": "This is one patch of 1.5 nm² of one glass, whose sites differ from each other and from other patches'. All of its W is W(VI), where a real native oxide has lower oxides and the metal beneath it, which can take or give electrons.", "slab's_band_edges_from_the_vacuum_eV": {"r²SCAN+rVV10": {"highest_filled": -8.19, "lowest_empty": -5.36}, "HSE06-D3(BJ)": {"highest_filled": -8.97, "lowest_empty": -5.14}}}, "HfO₂": {"is": "amorphous HfO₂ with 6.7 OH per nm²", "note": "This is one patch of 1.2 nm² of one glass, whose sites differ from each other and from other patches'.", "slab's_band_edges_from_the_vacuum_eV": {"r²SCAN+rVV10": {"highest_filled": -5.69, "lowest_empty": -1.4}, "HSE06-D3(BJ)": {"highest_filled": -6.39, "lowest_empty": -1.07}}}}, "precursor_on_the_clean_surfaces": {"oxidised W": {"cell": "1.46 nm², 105 atoms before the gas, 1×1 k-points and 540 eV", "doubts": ["Some of these results are doubtful; see the notes after them."], "whole_molecule": {"held_by": "1 bond between its Mo and the face's O and 2 hydrogen bonds between its Cl and the face's H", "shortest_distances_Å": {"its Mo to the face's O": 2.43, "its Cl to the face's H": 2.55}, "bader_charge_of_the_bound_molecule_e": 0.0, "binding_energy_eV": {"r²SCAN+rVV10": -0.76, "rev-vdW-DF2": -0.54, "optB88-vdW": -0.76, "HSE06-D3(BJ)": -0.87, "ωB97M-V": -0.83, "spread": "0.33 eV (43%)"}, "vibrations": "calculated", "desorption": {"log10_prefactor_per_second_at_400_C": 16.7, "log10_rate_constant_per_second": {"r²SCAN+rVV10": [10.7, 12.1, 12.9], "rev-vdW-DF2": [12.8, "at once", "at once"], "optB88-vdW": [10.7, 12.1, 12.9], "HSE06-D3(BJ)": [9.6, 11.2, 12.2], "ωB97M-V": [10.0, 11.6, 12.5], "spread": [3.2, null, null]}}}, "fastest_reaction_by_r²SCAN+rVV10_at_400_C": {"equation": "O–H* + MoO₂Cl₂ → O–MoO₂Cl* + HCl", "doubts": ["Some of these results are doubtful; see the notes after them."], "sort": "exchange of its Cl with the face's O–H", "lengths_at_its_top_Å": {"O–H, parting": 1.25, "O–H, forming": 1.17, "O–Mo, forming": 2.28}, "reaction_energy_with_the_by_product_in_the_gas_eV": {"r²SCAN+rVV10": 0.01, "rev-vdW-DF2": 0.1, "optB88-vdW": -0.04, "HSE06-D3(BJ)": -0.15, "ωB97M-V": -0.04, "spread": "0.25 eV"}, "the_same_with_the_product_settled_to_a_lower_form_which_the_rates_do_not_use_eV": {"r²SCAN+rVV10": -0.16, "rev-vdW-DF2": -0.02, "optB88-vdW": -0.15, "HSE06-D3(BJ)": -0.28, "ωB97M-V": -0.26, "spread": "0.26 eV (162%)"}, "desorption_barrier_of_the_by_product_eV": {"r²SCAN+rVV10": 0.44, "rev-vdW-DF2": 0.37, "optB88-vdW": 0.43, "HSE06-D3(BJ)": 0.39, "ωB97M-V": 0.36, "spread": "0.08 eV (18%)"}, "vibrations": "calculated", "log10_prefactor_per_second_at_400_C": 12.0, "notes_on_the_results": {"doubts": ["Its top is that of an earlier step, on the one way that DFT traced back from its path's start, and another way might be lower."]}}, "other_reactions": [{"equation": "O–H* + MoO₂Cl₂ → O–MoOCl₂(OH)*", "r²SCAN+rVV10": {"reaction_energy_eV": -0.85}, "notes_on_the_results": {"doubts": ["At 400 °C its product mostly falls back."]}}, {"equation": "MoO₂Cl₂ → MoO₂Cl* + Cl*", "doubts": ["Some of these results are doubtful; see the notes after them."], "r²SCAN+rVV10": {"reaction_energy_eV": -0.58}, "notes_on_the_results": {"doubts": ["At 400 °C its product mostly falls back.", "Its saddle is very loose, or another motion's."]}}], "notes_on_the_results": {"doubts": ["D3's coefficients for W switch near these structures, by a step of about 0.13 eV for each such atom, so HSE06-D3(BJ)'s values are less sure."]}}, "HfO₂": {"cell": "1.19 nm², 105 atoms before the gas, 1×1 k-points and 540 eV", "doubts": ["Some of these results are doubtful; see the notes after them."], "whole_molecule": {"held_by": "2 bonds between its Mo and the face's O, 1 bond between its O and the face's Hf, 1 hydrogen bond between its Cl and the face's H and 1 hydrogen bond between its O and the face's H", "shortest_distances_Å": {"its Mo to the face's O": 2.07, "its O to the face's Hf": 2.21, "its Cl to the face's H": 2.14}, "its_most_stretched_bond": "Mo–Cl, by 9%", "bader_charge_of_the_bound_molecule_e": -0.22, "binding_energy_eV": {"r²SCAN+rVV10": -1.92, "rev-vdW-DF2": -1.5, "optB88-vdW": -1.7, "HSE06-D3(BJ)": -1.88, "ωB97M-V": -1.86, "spread": "0.42 eV (22%)"}, "vibrations": "calculated", "desorption": {"log10_prefactor_per_second_at_400_C": 18.1, "log10_rate_constant_per_second": {"r²SCAN+rVV10": [0.8, 7.1], "rev-vdW-DF2": [4.8, 7.8, 9.7], "optB88-vdW": [3.0, 6.4, 8.5], "HSE06-D3(BJ)": [1.3, 5.0, 7.4], "ωB97M-V": [1.4, 5.1, 7.5]}}}, "fastest_reaction_by_r²SCAN+rVV10_at_400_C": {"equation": "O–H* + MoO₂Cl₂ → O–MoO₂Cl* + HCl", "doubts": ["Some of these results are doubtful; see the notes after them."], "sort": "exchange of its Cl with the face's O–H", "lengths_at_its_top_Å": {"O–H, parting": 1.37, "H–Cl, forming": 1.44, "Mo–O, forming": 1.89}, "reaction_energy_with_the_by_product_in_the_gas_eV": {"r²SCAN+rVV10": -1.02, "rev-vdW-DF2": -0.77, "optB88-vdW": -0.89, "HSE06-D3(BJ)": -1.1, "ωB97M-V": -1.01, "spread": "0.33 eV (32%)"}, "the_same_with_the_product_settled_to_a_lower_form_which_the_rates_do_not_use_eV": {"r²SCAN+rVV10": -1.22, "rev-vdW-DF2": -0.93, "optB88-vdW": -1.05, "HSE06-D3(BJ)": -1.31, "ωB97M-V": -1.21, "spread": "0.38 eV (31%)"}, "desorption_barrier_of_the_by_product_eV": {"r²SCAN+rVV10": 0.36, "rev-vdW-DF2": 0.33, "optB88-vdW": 0.36, "HSE06-D3(BJ)": 0.38, "ωB97M-V": 0.28, "spread": "0.10 eV (28%)"}, "vibrations": "calculated", "log10_prefactor_per_second_at_400_C": 12.4, "notes_on_the_results": {"doubts": ["An approximate top stands in for its transition state, so its rate is rough.", "Its top is a saddle that a separate search of ours found, and wasn't converged again here."]}}, "other_reactions": [{"equation": "MoO₂Cl₂ → MoO₂Cl* + Cl*", "doubts": ["Some of these results are doubtful; see the notes after them."], "r²SCAN+rVV10": {"reaction_energy_eV": -1.87}, "notes_on_the_results": {"doubts": ["At 400 °C its product mostly falls back.", "One of its bonds parts where no saddle was located, so its saddle is that of another stage.", "Its saddle is very loose, or another motion's."]}}, {"equation": "O–H* + MoO₂Cl₂ → O–MoOCl₂(OH)*", "doubts": ["Some of these results are doubtful; see the notes after them."], "r²SCAN+rVV10": {"reaction_energy_eV": -1.96}, "notes_on_the_results": {"doubts": ["At 400 °C its product mostly falls back.", "Its reaction energy is that of a lower form of the product, to which no way was calculated."]}}], "notes_on_the_results": {"doubts": ["D3's coefficients for Mo switch near these structures, by a step of about 0.09 eV for each such atom, so HSE06-D3(BJ)'s values are less sure."]}}}, "inhibitor_on_the_clean_surfaces": {"oxidised W": {"cell": "1.46 nm², 105 atoms before the gas, 1×1 k-points and 540 eV", "doubts": ["Some of these results are doubtful; see the notes after them."], "whole_molecule": {"held_by": "1 bond between its O and the face's W and 1 hydrogen bond between its H and the face's O", "shortest_distances_Å": {"its O to the face's W": 2.21, "its H to the face's O": 1.6}, "its_most_stretched_bond": "O–H, by 3%", "bader_charge_of_the_bound_molecule_e": 0.09, "binding_energy_eV": {"r²SCAN+rVV10": -1.01, "rev-vdW-DF2": -0.89, "optB88-vdW": -1.01, "HSE06-D3(BJ)": -0.87, "ωB97M-V": -0.88, "spread": "0.14 eV (14%)"}, "vibrations": "calculated", "desorption": {"log10_prefactor_per_second_at_400_C": 17.7, "log10_rate_constant_per_second": {"r²SCAN+rVV10": [9.2, 11.1, 12.3], "rev-vdW-DF2": [10.4, 12.1, 13.1], "optB88-vdW": [9.3, 11.2, 12.3], "HSE06-D3(BJ)": [10.6, 12.2, 13.2], "ωB97M-V": [10.5, 12.1, 13.1], "spread": [1.4, 1.1, 0.9]}}}, "fastest_reaction_by_r²SCAN+rVV10_at_400_C": {"equation": "OH* + EtOH → OEt* + H₂O", "sort": "condensation of its O–H with the face's O–H group", "lengths_at_its_top_Å": {"O–H, parting": 1.18, "H–O, forming": 1.2, "W–O, forming": 2.09}, "desorption_barrier_of_the_by_product_eV": "The products lie under 0.1 eV higher apart than where the path ended, which may be a strained state.", "vibrations": "calculated", "log10_prefactor_per_second_at_400_C": 13.1}, "other_reactions": [{"equation": "EtOH → OEt* + H*, by O–H scission", "r²SCAN+rVV10": {"reaction_energy_eV": -0.66}, "notes_on_the_results": {"doubts": ["At 400 °C its product mostly falls back."]}}], "notes_on_the_results": {"doubts": ["D3's coefficients for W switch near these structures, by a step of about 0.12 eV for each such atom, so HSE06-D3(BJ)'s values are less sure."]}}, "HfO₂": {"cell": "1.19 nm², 105 atoms before the gas, 1×1 k-points and 540 eV", "whole_molecule": {"held_by": "1 bond between its O and the face's Hf and 1 hydrogen bond between its H and the face's O", "shortest_distances_Å": {"its O to the face's Hf": 2.28, "its H to the face's O": 1.73}, "its_most_stretched_bond": "O–H, by 4%", "bader_charge_of_the_bound_molecule_e": 0.01, "binding_energy_eV": {"r²SCAN+rVV10": -1.2, "rev-vdW-DF2": -1.04, "optB88-vdW": -1.2, "HSE06-D3(BJ)": -1.16, "ωB97M-V": -1.21, "spread": "0.17 eV (14%)"}, "vibrations": "calculated", "desorption": {"log10_prefactor_per_second_at_400_C": 17.3, "log10_rate_constant_per_second": {"r²SCAN+rVV10": [7.0, 9.3, 10.7], "rev-vdW-DF2": [8.5, 10.5, 11.7], "optB88-vdW": [7.0, 9.3, 10.8], "HSE06-D3(BJ)": [7.3, 9.6, 11.0], "ωB97M-V": [6.9, 9.3, 10.7], "spread": [1.6, 1.2, 1.0]}}}, "fastest_reaction_by_r²SCAN+rVV10_at_400_C": {"equation": "OH* + EtOH → OEt* + H₂O", "sort": "condensation of its O–H with the face's O–H group", "lengths_at_its_top_Å": {"O–H, parting": 1.18, "H–O, forming": 1.24, "Hf–O, forming": 2.22}, "desorption_barrier_of_the_by_product_eV": {"r²SCAN+rVV10": 0.97, "rev-vdW-DF2": 0.82, "optB88-vdW": 0.91, "HSE06-D3(BJ)": 0.85, "ωB97M-V": 0.98, "spread": "0.16 eV (16%)"}, "vibrations": "calculated", "log10_prefactor_per_second_at_400_C": 13.1}, "other_reactions": [{"equation": "EtOH → OEt* + H*, by O–H scission", "r²SCAN+rVV10": {"reaction_energy_eV": -1.04}, "notes_on_the_results": {"doubts": ["At 400 °C its product mostly falls back."]}}]}}, "inhibitor_layers": {"oxidised W": {"form": "a layer of C₂H₅O from EtOH, held by O–W bonds, in place of some of the face's OH (EtOH + OH* → C₂H₅O* + H₂O)", "doubts": ["Some of these results are doubtful; see the notes after them."], "molecules_in_the_cell": 5, "molecules_per_nm2": 3.4, "height_Å": 2.0, "bonds_to_the_face": {"O–W": {"for_each_molecule": 1.0, "mean_Å": 1.87}}, "hydrogen_bonds": {"the face's O–H to its O": {"for_each_molecule": 0.2, "mean_Å": 1.89}}, "share_of_the_face_hidden_from_above": 0.58, "widest_opening_from_above_Å": 5.7, "widest_opening_with_one_missing_Å": 6.2, "face's_protons_left_in_the_cell": {"O–H": 1}, "energy_of_adding_the_first_eV": {"r²SCAN+rVV10": -0.39, "rev-vdW-DF2": -0.37, "optB88-vdW": -0.46, "HSE06-D3(BJ)": -0.38, "ωB97M-V": -0.39, "spread": "0.09 eV (23%)"}, "loss_by_heat": {"equation": "C₂H₅O* + H* → EtOH", "doubts": ["Some of these results are doubtful; see the notes after them."], "note": "In r²SCAN+rVV10 its top is crossed far faster than this, and the rate is set by the escape of what leaves.", "reaction_energy_with_the_by_product_adsorbed_eV": {"r²SCAN+rVV10": 0.23, "rev-vdW-DF2": 0.18, "optB88-vdW": 0.18, "HSE06-D3(BJ)": 0.23, "ωB97M-V": 0.27, "spread": "0.09 eV (39%)"}, "reaction_energy_with_the_by_product_in_the_gas_eV": {"r²SCAN+rVV10": 2.15, "rev-vdW-DF2": 1.94, "optB88-vdW": 2.16, "HSE06-D3(BJ)": 2.03, "ωB97M-V": 2.2, "spread": "0.26 eV (12%)"}, "vibrations": "calculated", "log10_rate_per_molecule_per_second": {"r²SCAN+rVV10": [-1.3, 3.0, 5.8], "rev-vdW-DF2": [0.8, 4.6, 7.1], "optB88-vdW": [-1.4, 3.0, 5.7], "HSE06-D3(BJ)": [-0.2, 3.9, 6.5], "ωB97M-V": [-1.8, 2.7, 5.5], "spread": [2.6, 1.9, 1.6]}, "notes_on_the_results": {"doubts": ["D3's coefficients for W switch near these structures, by a step of about 0.13 eV for each such atom, so HSE06-D3(BJ)'s values are less sure.", "The step C₂H₅O* + H* → EtOH uses up a cell's 1 remaining acidic H, so by itself it can take at most 1 of its 5 molecules, and only thins the layer.", "The layer is crowded, in that its weakest molecule gains 0.4 eV less than a lone one in r²SCAN+rVV10. Any one molecule's loss can relieve that, so a fast loss may only thin the layer."]}}, "loss_by_H₂": {"equation": "C₂H₅O* + H₂ → EtOH + H*", "doubts": ["Some of these results are doubtful; see the notes after them."], "reaction_energy_with_the_by_product_in_the_gas_eV": {"r²SCAN+rVV10": 1.18, "rev-vdW-DF2": 1.1, "optB88-vdW": 1.27, "HSE06-D3(BJ)": 0.9, "ωB97M-V": 0.95, "spread": "0.37 eV (31%)"}, "vibrations": "calculated", "log10_rate_per_molecule_per_second": {"r²SCAN+rVV10": [-15.2, -11.0, -8.4], "rev-vdW-DF2": [-14.9, -10.8, -8.2], "optB88-vdW": [-15.6, -11.3, -8.6], "HSE06-D3(BJ)": [-15.2, -11.0, -8.4], "ωB97M-V": [-16.6, -12.1, -9.3], "spread": [1.7, 1.3, 1.1]}, "notes_on_the_results": {"doubts": ["D3's coefficients for W switch near these structures, by a step of about 0.13 eV for each such atom, so HSE06-D3(BJ)'s values are less sure.", "The layer is crowded, in that its weakest molecule gains 0.4 eV less than a lone one in r²SCAN+rVV10. Any one molecule's loss can relieve that, so a fast loss may only thin the layer."]}}, "notes_on_the_results": {"doubts": ["By r²SCAN+rVV10 this form wouldn't be taken up in 100 s at 100 Pa and then stay for a second, between 100 and 300 °C, so the layer may not form.", "The layer that we call full hides 58% of the face, not counting the face's own groups, and has an opening 5.7 Å wide. Molecules in another form might fill that.", "D3's coefficients for W switch near these structures, by a step of about 0.13 eV for each such atom, so HSE06-D3(BJ)'s values are less sure."]}}, "HfO₂": {"form": "a layer of C₂H₅O from EtOH, held by O–Hf bonds, in place of some of the face's OH (EtOH + OH* → C₂H₅O* + H₂O)", "molecules_in_the_cell": 7, "molecules_per_nm2": 5.9, "height_Å": 2.4, "bonds_to_the_face": {"O–Hf": {"for_each_molecule": 1.7, "mean_Å": 2.14}}, "share_of_the_face_hidden_from_above": 0.85, "widest_opening_from_above_Å": 3.0, "widest_opening_with_one_missing_Å": 3.3, "face's_protons_left_in_the_cell": {"O–H": 1}, "energy_of_adding_the_first_eV": {"r²SCAN+rVV10": -0.16, "rev-vdW-DF2": -0.15, "optB88-vdW": -0.19, "HSE06-D3(BJ)": -0.18, "ωB97M-V": -0.16, "spread": "0.04 eV (25%)"}, "loss_by_heat": {"equation": "C₂H₅O* + H* → EtOH", "reaction_energy_with_the_by_product_in_the_gas_eV": {"r²SCAN+rVV10": 1.13, "rev-vdW-DF2": 0.88, "optB88-vdW": 1.02, "HSE06-D3(BJ)": 1.08, "ωB97M-V": 1.12, "spread": "0.25 eV (22%)"}, "vibrations": "calculated", "log10_rate_per_molecule_per_second": {"r²SCAN+rVV10": [8.0, 9.9, 10.7], "rev-vdW-DF2": [9.7, 10.6, 11.2], "optB88-vdW": [8.9, 10.4, 11.1], "HSE06-D3(BJ)": [8.4, 9.9, 10.7], "ωB97M-V": [7.9, 9.5, 10.3], "spread": [1.8, 1.1, 0.9]}, "notes_on_the_results": {"doubts": ["The step C₂H₅O* + H* → EtOH uses up a cell's 1 remaining acidic H, so by itself it can take at most 1 of its 7 molecules, and only thins the layer."]}}, "loss_by_H₂": {"equation": "C₂H₅O* + H₂ → EtOH + H*", "reaction_energy_with_the_by_product_in_the_gas_eV": {"r²SCAN+rVV10": 1.65, "rev-vdW-DF2": 1.55, "optB88-vdW": 1.73, "HSE06-D3(BJ)": 1.49, "ωB97M-V": 1.58, "spread": "0.24 eV (15%)"}, "vibrations": "calculated", "log10_rate_per_molecule_per_second": {"r²SCAN+rVV10": [-8.0, -3.0], "rev-vdW-DF2": [-7.5, -4.9, -3.3], "optB88-vdW": [-8.8, -3.5], "HSE06-D3(BJ)": [-7.0, -4.5, -3.0], "ωB97M-V": [-7.7, -5.1, -3.5]}}}}, "precursor_on_a_full_layer": {"oxidised W": {"note": "These take the layer as given, though r²SCAN+rVV10 doesn't show it to stay at 250 or 400 or 550 °C.", "cell": "1.46 nm², with 135 atoms in the slab and its layer, 1×1 k-points and a cutoff of 540 eV", "doubts": ["Some of these results are doubtful; see the notes after them."], "not_searched": ["The clean face's reaction MoO₂Cl₂ → MoO₂Cl* + Cl* wasn't searched here.", "The clean face's reaction O–H* + MoO₂Cl₂ → O–MoOCl₂(OH)* wasn't searched here."], "whole_molecule": {"held_by": "bonding of its Mo to the face's O", "shortest_distances_Å": {"its Mo to the face's O": 2.38}, "height_of_its_Mo_above_the_undisturbed_layer's_highest_heavy_atom_Å": 0.2, "bader_charge_of_the_bound_molecule_e": -0.04, "binding_energy_eV": {"r²SCAN+rVV10": -0.76, "rev-vdW-DF2": -0.61, "optB88-vdW": -0.82, "HSE06-D3(BJ)": -0.89, "ωB97M-V": -0.8, "spread": "0.28 eV (37%)"}, "vibrations": "estimated", "desorption": {"log10_prefactor_per_second_at_400_C": 17.2, "log10_rate_constant_per_second": {"r²SCAN+rVV10": [10.1, 11.7, 12.6], "rev-vdW-DF2": [11.5, 12.8, "at once"], "optB88-vdW": [9.5, 11.2, 12.3], "HSE06-D3(BJ)": [8.8, 10.7, 11.9], "ωB97M-V": [9.7, 11.4, 12.4], "spread": [2.7, 2.1, null]}}}, "fastest_reaction_by_r²SCAN+rVV10_at_400_C": {"equation": "O–H* + MoO₂Cl₂ → O–MoO₂Cl* + HCl", "doubts": ["Some of these results are doubtful; see the notes after them."], "sort": "exchange of its Cl with the face's O–H", "lengths_at_its_top_Å": {"O–H, parting": 1.13, "H–Cl, forming": 1.65, "Mo–O, forming": 1.95}, "reaction_energy_with_the_by_product_in_the_gas_eV": {"r²SCAN+rVV10": 0.31, "rev-vdW-DF2": 0.38, "optB88-vdW": 0.19, "HSE06-D3(BJ)": 0.34, "ωB97M-V": 0.21, "spread": "0.19 eV (61%)"}, "vibrations": "calculated and from the clean face and estimated", "log10_prefactor_per_second_at_400_C": 13.2, "notes_on_the_results": {"doubts": ["Other bonds changed too, or an inhibitor was pushed up, and the energies include that."]}}, "notes_on_the_results": {"doubts": ["D3's coefficients for W switch near these structures, by a step of about 0.13 eV for each such atom, so HSE06-D3(BJ)'s values are less sure."]}}, "HfO₂": {"note": "These take the layer as given, though r²SCAN+rVV10 doesn't show it to stay at 250 or 400 or 550 °C.", "cell": "1.19 nm², with 147 atoms in the slab and its layer, 1×1 k-points and a cutoff of 540 eV", "not_searched": ["The clean face's reaction O–H* + MoO₂Cl₂ → O–MoOCl₂(OH)* wasn't searched here."], "whole_molecule": {"held_by": "no bond or hydrogen bond, going by distances", "shortest_distances_Å": {"its Mo to an inhibitor's H": 2.87}, "height_of_its_Mo_above_the_undisturbed_layer's_highest_heavy_atom_Å": -0.6, "bader_charge_of_the_bound_molecule_e": -0.02, "binding_energy_eV": {"r²SCAN+rVV10": -0.54, "rev-vdW-DF2": -0.46, "optB88-vdW": -0.69, "HSE06-D3(BJ)": -0.74, "spread": "0.28 eV (52%)"}, "vibrations": "estimated", "desorption": {"log10_rate_constant_per_second": {"r²SCAN+rVV10": [12.6, "at once", "at once"], "rev-vdW-DF2": ["at once", "at once", "at once"], "optB88-vdW": [11.1, 12.3, 13.1], "HSE06-D3(BJ)": [10.7, 12.0, 12.8]}}}, "other_reactions": [{"equation": "MoO₂Cl₂ → MoO₂Cl* + Cl*", "doubts": ["Some of these results are doubtful; see the notes after them."], "r²SCAN+rVV10": {"reaction_energy_eV": 0.34}, "notes_on_the_results": {"doubts": ["At 400 °C its product mostly falls back.", "Other bonds changed too, or an inhibitor was pushed up, and the energies include that."]}}]}}, "precursor_on_a_layer_with_one_molecule_missing": {"oxidised W": {"note": "These take the layer as given, though r²SCAN+rVV10 doesn't show it to stay at 250 or 400 or 550 °C.", "cell": "1.46 nm², with 129 atoms in the slab and its layer, 1×1 k-points and a cutoff of 540 eV", "doubts": ["Some of these results are doubtful; see the notes after them."], "not_searched": ["The clean face's reaction MoO₂Cl₂ → MoO₂Cl* + Cl* wasn't searched here.", "The clean face's reaction O–H* + MoO₂Cl₂ → O–MoOCl₂(OH)* wasn't searched here."], "whole_molecule": {"held_by": "bonding of its Mo to the face's O", "shortest_distances_Å": {"its Mo to the face's O": 2.34}, "height_of_its_Mo_above_the_undisturbed_layer's_highest_heavy_atom_Å": -0.3, "bader_charge_of_the_bound_molecule_e": -0.04, "binding_energy_eV": {"r²SCAN+rVV10": -0.76, "rev-vdW-DF2": -0.56, "optB88-vdW": -0.77, "HSE06-D3(BJ)": -0.86, "ωB97M-V": -0.81, "spread": "0.30 eV (39%)"}, "vibrations": "estimated", "desorption": {"log10_prefactor_per_second_at_400_C": 17.9, "log10_rate_constant_per_second": {"r²SCAN+rVV10": [10.9, 12.4, "at once"], "rev-vdW-DF2": [12.8, "at once", "at once"], "optB88-vdW": [10.8, 12.4, "at once"], "HSE06-D3(BJ)": [10.0, 11.7, 12.8], "ωB97M-V": [10.5, 12.1, 13.2], "spread": [2.8, null, null]}}}, "notes_on_the_results": {"doubts": ["D3's coefficients for W switch near these structures, by a step of about 0.13 eV for each such atom, so HSE06-D3(BJ)'s values are less sure."]}}}, "comparison": {"about": "These are calculated steps on ideal slabs, and no forecast of whether or where a film grows, even where the methods agree. A rule that we built on such steps called 22 of 50 published cases of selective deposition rightly (44%), where always saying “no selectivity” gets 25. What follows comes from the same states as the rates above. The precursor's uptake is how often an empty site gains it for at least a second. Where the bound molecule stays that long, every collision is assumed to count, less any that a calculated saddle before that state turns back. Otherwise it's the collisions times the chance of its likeliest reaction that leaves its central atom there. It has a range where a product can fall back or carry that atom off, or where the whole molecule, if it ignored its neighbours, would fill most sites but leaves within a second, as the further step that uses that state up takes a second or no time. Where r²SCAN+rVV10 has a by-product leave within that second, its calculated exit is the further step, and gives no range. By our own criterion the inhibitor stays where a lone molecule takes the layer's form within 100 s at 100 Pa, and then can't return to the gas within a second. A form that loses an H to a metal, or an acidic one to a bare metallic nitride's N or a metal's adsorbed O (whose hop to the metal is assumed), stays instead unless it's over 0.2 eV uphill in free energy, with that H adsorbed or gone as H₂ at 0.1 Pa, and always where we lack the H's energy. The layer is then taken to be complete, unless heat removes one of its molecules, or takes one over the top of a scission on a metal (other than a β hydrogen's), within a second, which may only thin it, and the precursor then has no rate. Nor has it where a form that wouldn't last crosses such a top, or loses one of two fragments other than H, sooner than it returns to the gas. Otherwise, where no form stays the surface is taken to be clean, though a few molecules may still break there, and where only another form does, whose layer wasn't calculated, the precursor has no rate. A layer is full by our own cut-off on what a further molecule gains, and a missing molecule's site is as it was before the inhibitor came. Further bonds, cross-links and reactions of a molecule's leftover ligands are left out, and only a few sorts of loss were searched. A form that has given off a by-product is assumed not to return, though on a hydroxylated oxide it might, by taking a neighbouring OH's proton.", "the_inhibitor's_fate": {"oxidised W": {"r²SCAN+rVV10": ["reacts too slowly to stay", "reacts too slowly to stay", "thins or decomposes"], "rev-vdW-DF2": ["reacts too slowly to stay", "reacts too slowly to stay", "reacts too slowly to stay"], "optB88-vdW": ["reacts too slowly to stay", "reacts too slowly to stay", "thins or decomposes"], "HSE06-D3(BJ)": ["reacts too slowly to stay", "reacts too slowly to stay", "reacts too slowly to stay"], "ωB97M-V": ["reacts too slowly to stay", "reacts too slowly to stay", "reacts too slowly to stay"]}, "HfO₂": {"r²SCAN+rVV10": ["is thinned by heat", "is thinned by heat", "is thinned by heat"], "rev-vdW-DF2": ["is thinned by heat", "is thinned by heat", "is thinned by heat"], "optB88-vdW": ["is thinned by heat", "is thinned by heat", "is thinned by heat"], "HSE06-D3(BJ)": ["is thinned by heat", "is thinned by heat", "is thinned by heat"], "ωB97M-V": ["is thinned by heat", "is thinned by heat", "is thinned by heat"]}}, "log10_of_the_precursor's_uptake_on_oxidised W_over_that_on_HfO₂": {"without the inhibitor": {"r²SCAN+rVV10": ["-2.3 to -0.5", "-2.8 to -1.4", "-3.1 to -1.9"], "rev-vdW-DF2": ["-4.0 to -1.7", "-4.2 to -2.3", "-4.1 to -2.6"], "optB88-vdW": ["-2.4 to -0.6", "-2.9 to -1.4", "-3.2 to -1.9"], "HSE06-D3(BJ)": ["-1.9 to -0.1", "-2.6 to -0.7", "-2.9 to -1.3"], "ωB97M-V": ["-3.1 to -1.9", -3.4, -3.6], "spread": [2.1, 2.7, 2.3]}}, "at_400_C": {"the inhibitor": "By r²SCAN+rVV10, on oxidised W the inhibitor reacts too slowly to stay, and on HfO₂ it is thinned by heat. On oxidised W the inhibitor would react in about 10^2.6 s, so a longer dose or a slightly lower barrier would leave some of it. On HfO₂ heat removes a better-held molecule of the layer in about 10^-10 s (C₂H₅O* + H* → EtOH, +1.1 eV), but that uses up the acidic H, and so only thins it. What that leaves can differ from the calculated gap.", "without the inhibitor": "By r²SCAN+rVV10, on oxidised W the precursor is taken up by reacting (O–H* + MoO₂Cl₂ → O–MoO₂Cl* + HCl), at about 10^1 s⁻¹, or at about 10^3 s⁻¹ if the product of another path (O–H* + MoO₂Cl₂ → O–MoOCl₂(OH)*), which can fall back, is used up at once. On oxidised W that reaction may have an easier way than the one that is given, so the rate may be too low. On HfO₂ the precursor is taken up by reacting (O–H* + MoO₂Cl₂ → O–MoO₂Cl* + HCl), at very roughly 10^4 s⁻¹. On HfO₂ the top is approximate, so the rate is rough. Its calculated uptake is at least tenfold faster on HfO₂ by r²SCAN+rVV10, rev-vdW-DF2, optB88-vdW and ωB97M-V, but left undecided between the two by HSE06-D3(BJ). It's over 1 s⁻¹ on both by r²SCAN+rVV10, optB88-vdW, HSE06-D3(BJ) and ωB97M-V."}}}